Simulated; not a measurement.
{"formula": "Mn3GaVSe8", "space_group": "R3m", "property": "phonon spectrum", "method": {"name": "harmonic phonons by finite displacements in r²SCAN", "program": "The DFT code for the forces and phonopy 4.13 for the interpolation, with our own scripts for the force constants and sums", "known_error": "In our tests on crystals that r²SCAN makes magnetic metals, the highest optical frequency at Γ, without any longitudinal shift, was typically 4% from the measured one and at worst 19% (12 crystals), but it gave a stable ferromagnet (hcp Co) a large imaginary mode in two programs."}, "notes": ["The force constants are from frozen waves at 4 distinct wavevectors, on a superlattice that is at least 14 Å across. The softest waves were calculated again with more k-points.", "The electrons are smeared by 0.15 eV, which weakens any anomaly that comes from the Fermi surface.", "The sums over the modes are given whether or not the crystal survives to each temperature, and leave out anharmonicity, thermal expansion, the electrons' part and the spins' part.", "The k-points can move a metal's low modes far: in our tests a denser mesh raised one by half in one metal, and made a large imaginary one real in another.", "An instability that the Fermi surface causes between the calculated wavevectors could be missed, as could a weak one to a uniform strain.", "The Debye temperature is that of a Debye spectrum with the same mean frequency, and can lie far from the usual one, which rests on the sound waves.", "The dispersion's lines are in the reciprocal axes of the conventional cell, and run from Γ up to the wave that doubles the primitive cell. A point with * is interpolated, which is least sure for the lowest branches, and can make a real mode imaginary.", "Wavevectors q are in the reciprocal axes of the conventional cell.", "The remaining notes are on the crystal's structure and ground state.", "Without a U, r²SCAN can turn an insulating sulfide or selenide with moments into a metal, as r²SCAN did GaV₄S₈ in our tests, though most such metals had no gap in HSE06 either.", "r²SCAN can give a metal moments that are too large, or that the real one lacks, and can choose the wrong order."], "caution": "The crystal's structure or ground state is in some doubt; see the notes after the results.", "values": {"has_imaginary_modes": false, "highest_frequency_cm-1": 272, "optical_frequencies_at_gamma_cm-1": [71, 71, 76, 76, 79, 92, 99, 99, 103, 103, 104, 107, 114, 114, 126, 126, 141, 141, 148, 169, 189, 189, 208, 209, 209, 210, 214, 214, 219, 226, 227, 227, 256, 256, 261, 269], "frequencies_at_zone_boundary_cm-1": {"q = (1/2, 0, 1/2)": [29, 37, 53, 55, 73, 76, 79, 80, 93, 96, 101, 106, 109, 115, 116, 122, 123, 131, 133, 134, 135, 145, 162, 178, 182, 194, 206, 209, 211, 217, 219, 223, 229, 231, 237, 238, 247, 257, 264], "q = (0, 0, 3/2)": [38, 38, 46, 46, 75, 80, 84, 84, 89, 89, 106, 110, 115, 115, 121, 122, 122, 130, 130, 136, 148, 148, 160, 164, 164, 176, 205, 210, 210, 213, 213, 221, 229, 229, 238, 244, 244, 259, 272], "q = (0, 1/2, 1)": [49, 50, 57, 62, 69, 70, 81, 82, 94, 96, 100, 100, 107, 107, 112, 120, 122, 126, 131, 140, 142, 152, 158, 169, 190, 191, 207, 211, 213, 213, 216, 221, 227, 228, 240, 241, 242, 249, 268]}, "dispersion_cm-1": {"(ζ, 0, 0)": {"ζ = 0": [0, 0, 0, 71, 71, 76, 76, 79, 92, 99, 99, 103, 103, 104, 107, 114, 114, 126, 126, 141, 141, 148, 169, 189, 189, 208, 209, 209, 210, 214, 214, 219, 226, 227, 227, 256, 256, 261, 269], "ζ = 3/4*": [31, 46, 55, 64, 68, 75, 76, 80, 90, 93, 100, 107, 108, 118, 120, 121, 124, 129, 132, 135, 137, 148, 161, 174, 176, 187, 207, 209, 210, 215, 215, 223, 227, 229, 238, 241, 248, 255, 269], "ζ = 3/2": [49, 50, 57, 62, 69, 70, 81, 82, 94, 96, 100, 100, 107, 107, 112, 120, 122, 126, 131, 140, 142, 152, 158, 169, 190, 191, 207, 211, 213, 213, 216, 221, 227, 228, 240, 241, 242, 249, 268]}, "(ζ, ζ, 0)": {"ζ = 0": [0, 0, 0, 71, 71, 76, 76, 79, 92, 99, 99, 103, 103, 104, 107, 114, 114, 126, 126, 141, 141, 148, 169, 189, 189, 208, 209, 209, 210, 214, 214, 219, 226, 227, 227, 256, 256, 261, 269], "ζ = 1/3*": [41, 53, 57, 63, 70, 73, 76, 80, 89, 92, 98, 107, 109, 115, 120, 121, 122, 127, 132, 134, 139, 147, 161, 172, 188, 193, 207, 209, 213, 215, 216, 224, 228, 229, 239, 239, 246, 249, 265], "ζ = 1/2": [49, 50, 57, 62, 69, 70, 81, 82, 94, 96, 100, 100, 107, 107, 112, 120, 122, 126, 131, 140, 142, 152, 158, 169, 190, 191, 207, 211, 213, 213, 216, 221, 227, 228, 240, 241, 242, 249, 268]}, "(0, 0, ζ)": {"ζ = 0": [0, 0, 0, 71, 71, 76, 76, 79, 92, 99, 99, 103, 103, 104, 107, 114, 114, 126, 126, 141, 141, 148, 169, 189, 189, 208, 209, 209, 210, 214, 214, 219, 226, 227, 227, 256, 256, 261, 269], "ζ = 3/4*": [18, 18, 52, 62, 62, 76, 78, 78, 94, 94, 100, 110, 113, 113, 113, 121, 121, 125, 125, 141, 141, 143, 164, 179, 179, 191, 207, 210, 210, 214, 214, 221, 228, 228, 234, 250, 250, 259, 271], "ζ = 3/2": [38, 38, 46, 46, 75, 80, 84, 84, 89, 89, 106, 110, 115, 115, 121, 122, 122, 130, 130, 136, 148, 148, 160, 164, 164, 176, 205, 210, 210, 213, 213, 221, 229, 229, 238, 244, 244, 259, 272]}}, "density_of_states": {"bin_width_cm-1": 20, "percent_of_modes": [0, 2, 6, 11, 8, 11, 14, 4, 4, 5, 13, 11, 7, 3]}, "mean_frequency_cm-1": 150, "mean_frequency_by_element_cm-1": {"Mn": 185, "Ga": 163, "V": 167, "Se": 133}, "debye_temperature_of_the_mean_frequency_K": 287, "widest_gap_cm-1": 0, "zero_point_energy_meV_per_atom": 27.9, "vibrational_free_energy_meV_per_atom": {"50 K": 27, "100 K": 22, "200 K": 1, "298 K": -32, "600 K": -177, "1000 K": -428}, "vibrational_entropy_J_per_K_mol_atoms": {"50 K": 4.7, "100 K": 13.6, "200 K": 27.5, "298 K": 36.7, "600 K": 53.7, "1000 K": 66.3}, "isochoric_heat_capacity_J_per_K_mol_atoms": {"50 K": 8.6, "100 K": 17.0, "200 K": 22.3, "298 K": 23.7, "600 K": 24.6, "1000 K": 24.8}, "isochoric_specific_heat_at_298_K_J_per_g_K": 0.336, "mean_on_site_force_constant_N_per_m": {"Mn": 125, "Ga": 128, "V": 101, "Se": 98}, "rms_displacement_along_one_axis_at_298_K_Å": {"Mn": 0.108, "Ga": 0.106, "V": 0.132, "Se": 0.112}, "rms_displacement_along_one_axis_at_0_K_Å": {"Mn": 0.047, "Ga": 0.044, "V": 0.053, "Se": 0.045}, "rms_displacement_by_axis_at_298_K_Å": {"Mn": {"c": 0.114, "perpendicular to c": 0.105}, "Ga": {"c": 0.098, "perpendicular to c": 0.109}, "V": {"c": 0.098, "perpendicular to c": 0.146}, "Se": {"c": 0.11, "perpendicular to c": 0.113}}}, "structure": {"cell": {"a": 7.429, "c": 18.204}, "sites": [["Mn", "9b", 0.157, 0.843, 0], ["Ga", "3a", 0, 0, 0.5405], ["V", "3a", 0, 0, 0.156], ["Se", "3a", 0, 0, 0.4062], ["Se", "3a", 0, 0, 0.9204], ["Se", "9b", 0.1553, 0.8447, 0.2512], ["Se", "9b", 0.1744, 0.8256, 0.7457]], "relaxed_in": "r²SCAN", "starting_structure": "a calculated one, made by putting other elements into a structure from the Materials Project or the Crystallography Open Database and relaxing it with the learned potential PET-OMat"}, "ground_state": {"method": "r²SCAN", "program": "dft", "energy_above_hull_meV_per_atom": 39, "magnetic_order": "antiferromagnetic"}, "notes_on_the_results": {"notes": ["The zone's boundary is listed only where a wave doubles the cell. The softest mode there has 61% of its kinetic energy on Se and 21% on V, and moves the atoms mostly perpendicular to c. V moves furthest.", "The spectrum has no gap wider than 6 cm⁻¹.", "The forces are those of its calculated antiferromagnetic order at 0 K.", "The remaining notes are on the crystal's structure and ground state.", "The crystal's relaxation moved far from the starting structure."]}, "run_times": {"this_property": ["r²SCAN single point, 78 runs (spin-polarised): from 33 s (26 atoms, 64 k-points) to 4.2 min (52 atoms, 32 k-points) on 16 vCPUs (AMD EPYC), summing to 3.2 h.", "r²SCAN single point, 23 runs (52 atoms, 100 k-points, spin-polarised): 3.6 to 8.7 min each on 32 vCPUs, summing to 2.0 h.", "phonopy, phonon spectrum and thermal properties from given force constants (13 atoms): 2 s on 4 vCPUs (AMD EPYC).", "phonopy, phonon density of states from given force constants (13 atoms): 2 s on 4 vCPUs (AMD EPYC).", "phonopy, phonon dispersion from given force constants (13 atoms): 2 s on 4 vCPUs (AMD EPYC).", "Together these used 114 vCPU-hours."]}}